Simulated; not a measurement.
{"formula": "Rb6AtCl5", "space_group": "C2/m", "property": "band gap", "method": {"name": "HSE06, without phonons or spin–orbit coupling, but for the values that name the coupling", "program": "dft", "known_error": "We have no test against measurement on compounds of At, and in our tests on ten ionic halides to which it gave 4 to 6 eV, HSE06 was 1.1 to 2.6 eV narrower than the measured band gap."}, "notes": ["The change that spin–orbit coupling makes to the gap is from HSE06 made self-consistent with it.", "The remaining notes are on the crystal's structure and ground state.", "Nearly all the compounds of At from which the hull is built are copies of like elements' compounds, so a missing competing phase is likelier than usual.", "Spin–orbit coupling, left out unless a result names it, is strong in At. In our r²SCAN tests it raised four astatides' formation energies by 0.2 eV per At atom, lowered KAtF₄'s by as much, and narrowed the astatides' gaps by up to 0.9 eV."], "values": {"band_gap_eV": 4.97, "gap_type": "direct", "valence_top_at": "Γ", "conduction_bottom_at": "Γ", "least_direct_gap_eV": 4.97, "band_gap_with_spin_orbit_eV": 4.26, "least_direct_gap_with_spin_orbit_eV": 4.26}, "structure": {"cell": {"a": 8.234, "b": 14.236, "c": 8.218, "beta": 109.67}, "sites": [["Rb", "4i", 0.2683, 0, 0.7384], ["Rb", "8j", 0.2337, 0.3214, 0.7393], ["At", "2a", 0, 0, 0], ["Cl", "2d", 0, 0.5, 0.5], ["Cl", "4g", 0, 0.3324, 0], ["Cl", "4h", 0, 0.1602, 0.5]], "relaxed_in": "r²SCAN+rVV10", "starting_structure": "a guess, made by putting other elements into another crystal's structure, with its cell estimated from like compounds, by learned potentials and a fit to DFT's volumes"}, "ground_state": {"method": "r²SCAN+rVV10", "program": "dft", "energy_above_hull_meV_per_atom": 26, "band_gap_eV": 4.39, "band_gap_with_spin_orbit_eV": 3.73, "magnetic_order": "none"}, "run_times": {"this_property": ["HSE06 single point with band energies (12 atoms, 18 k-points, bands at 5 k-points): 40 s on 16 vCPUs (Intel Xeon).", "HSE06 single point (12 atoms, 8 k-points): 14 s on 16 vCPUs (Intel Xeon).", "HSE06+SOC single point (12 atoms, 8 k-points): 2.3 min on 16 vCPUs (Intel Xeon).", "Together these used 51 vCPU-minutes."]}}